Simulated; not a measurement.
{"formula": "Na2AlF6", "space_group": "P2_1/c", "property": "band gap", "method": {"name": "HSE06, without phonons or spin–orbit coupling", "program": "dft", "known_error": "We have no test on such magnets, and in our tests on 44 magnetic insulators of 3d metals HSE06 missed the measured gap by 0.7 eV on average."}, "notes": ["Coordinates of k are in the reciprocal axes of the conventional cell.", "The remaining notes are on the crystal's structure and ground state.", "r²SCAN can give a metal moments that are too large, or that the real one lacks, and can choose the wrong order."], "caution": "The crystal's structure or ground state is in some doubt; see the notes after the results.", "structure": {"cell": {"a": 5.476, "b": 5.731, "c": 8.782, "beta": 120.14}, "sites": [["Na", "4e", 0.3182, 0.0853, 0.7702], ["Al", "2a", 0, 0, 0], ["F", "4e", 0.0451, 0.0822, 0.2083], ["F", "4e", 0.2201, 0.7534, 0.5956], ["F", "4e", 0.3123, 0.1625, 0.0498]], "relaxed_in": "r²SCAN", "starting_structure": "a calculated one from the Alexandria database"}, "values": {"band_gap_eV": 0.85, "gap_type": "direct", "valence_top_at": "Γ", "conduction_bottom_at": "Γ", "least_direct_gap_eV": 0.85, "sizes_of_the_largest_moments_within_atomic_spheres_μB": {"F": 0.25}}, "ground_state": {"method": "r²SCAN", "program": "dft", "energy_above_hull_meV_per_atom": 111, "band_gap_eV": 0.0, "magnetic_order": "ferromagnetic", "kind_of_order_is_decided_in_this_method": false}, "notes_on_the_results": {"notes": ["Both edges belong to the minority spin.", "The valence bands are as high at a point near k = (0.33, 0, −0.07), to within 0.01 eV.", "The structure was relaxed as a metal's, since r²SCAN leaves it no gap.", "The remaining notes are on the crystal's structure and ground state.", "The magnetic order is undecided, since the lowest states are too close to rank with confidence.", "The crystal's carriers and moments are those of holes in its anions' p bands. A functional without exact exchange spreads such holes too far, and so can a hybrid on the same symmetric structure. A real crystal would probably trap them, on single anions or in bonds between two, and not be a magnetic metal."]}, "run_times": {"this_property": ["HSE06 single point with band energies, 2 runs (18 atoms, 60 k-points, spin-polarised): 63 s (bands at 5 k-points) and 69 s (bands at 7 k-points) on 16 vCPUs (Intel Xeon)."]}}